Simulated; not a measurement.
{"formula": "YPO4", "space_group": "I4_1/amd", "property": "relaxed structure and ground state", "method": {"name": "RPBE", "program": "dft", "in_general": "The crystal is relaxed with density functional theory in a plane-wave PAW code, using RPBE, a GGA functional, with spin. DFT starts from a learned potential's guess (PET-MAD or PET-OMat) where that lies near the starting structure, and from the starting structure too where the guess goes far. A few collinear magnetic orders are tried wherever a moment survives, and the relaxation keeps the starting symmetry unless such an order lowers it. All this is at 0 K, for perfectly ordered crystals, without zero-point energy, spin–orbit coupling, a Hubbard U or long-range dispersion forces."}, "values": {"volume_Å3_per_atom": 12.66, "density_g_per_cm3": 4.02, "formation_energy_eV_per_atom": -2.839, "band_gap_eV": 5.86, "least_direct_gap_eV": 5.88, "magnetic_order": "none"}, "structure": {"origin_choice": 2, "cell": {"a": 7.069, "c": 6.082}, "sites": [["Y", "4a", 0, 0.75, 0.125], ["P", "4b", 0, 0.25, 0.375], ["O", "16h", 0, 0.0774, 0.2141]], "relaxed_in": "RPBE", "starting_structure": "a measured one from the Crystallography Open Database", "before_relaxation": {"space_group": "I4_1/amd", "origin_choice": 2, "cell": {"a": 6.882, "c": 6.018}, "sites": [["Y", "4a", 0, 0.75, 0.125], ["P", "4b", 0, 0.25, 0.375], ["O", "16h", 0, 0.0749, 0.2147]]}}, "measured": ["Measured at an unlisted temperature: a = 6.882 Å and c = 6.018 Å (Milligan et al., Inorganica Chimica Acta 60, 39, 1982; COD 1530427). The relaxed volume is 6.6% larger. In the measured cell, the relaxed fractional coordinates put every atom within 0.02 Å of its measured place."], "notes_on_the_results": {"notes": ["Relaxed YPO₄: space group I4_1/amd, 12 atoms in the primitive cell, 12.66 Å³ per atom, 4.02 g/cm³", "Neighbours: Y has 8 O (4 at 2.38 and 4 at 2.40 Å) [distorted YO₈ triangular dodecahedron]. P has 4 O at 1.56 Å. O has 1 P at 1.56 Å and 2 Y at 2.38 and 2.40 Å. The shortest Y–Y distance is 3.85 Å.", "Formation energy: −2.839 eV per atom, from hcp Y (space group P6_3/mmc), black P (space group Cmce; measured enthalpies usually start from red P or else from white P, which lies higher) and O₂ molecules.", "Magnetism: no moments survive from a start with parallel spins.", "Band gap (RPBE): 5.86 eV, indirect, from Γ to a point near k = (0.36, 0.36, 0). The least direct gap is 5.88 eV, at Γ. Here k is in the reciprocal axes of the conventional cell."]}, "run_times": {"this_calculation": ["RPBE single point, 2 runs (12 atoms): 4 s (4×4×4 k-mesh, spin-polarised) and 5 s (256 k-points) on 4 vCPUs (AMD EPYC).", "RPBE relaxation (12 atoms, 4×4×4 k-mesh, 7 steps): 5 s on 4 vCPUs (AMD EPYC).", "RPBE single point with band energies, 3 runs (12 atoms, 4×4×4 k-mesh): from 3 s (bands at 28 k-points) to 5 s (bands at 60 k-points) on 4 vCPUs (AMD EPYC), summing to 12 s.", "Together these used 1.7 vCPU-minutes."]}}